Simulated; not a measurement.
{"formula": "Tl2InGaTe4", "space_group": "I-42m", "property": "spin–orbit splittings at the band edges", "method": {"name": "r²SCAN with spin–orbit coupling", "program": "dft", "known_error": "In our tests on 11 semiconductors with no atom heavier than tellurium, r²SCAN's split-off energies were typically 5% under the measured ones (in Carrier and Wei, arXiv:cond-mat/0403409), while its gaps are usually too narrow, and its spin splittings have had only one test against measurement (Sakano et al., arXiv:1205.3005)."}, "notes": ["The bands, and so the gap, were made self-consistent with spin–orbit coupling, with no atom moved.", "Coordinates of k are in the reciprocal axes of the conventional cell.", "The remaining notes are on the crystal's structure and ground state.", "Without spin–orbit coupling, a narrow gap in r²SCAN+rVV10 of a compound of Sb, Te, Hg or Tl can be too wide as well as too narrow."], "values": {"r²SCAN_gap_without_the_coupling_eV": 0.7, "r²SCAN_gap_with_the_coupling_eV": 0.62, "valence_top_at": "zone-boundary point k = (1, 0, 0)", "conduction_bottom_at": "near k = (0.5, 0.49, 0.26)", "valence_spin_splitting_meV": 0, "valence_spin_splitting_coefficient_α_eV_Å": "under 0.05", "conduction_spin_splitting_meV": 2}, "measured": ["Measured on Tl2InGaTe4 (alloy, I4/mcm): band gap 0.88 eV (photocurrent spectrum)."], "structure": {"cell": {"a": 8.494, "c": 7.043}, "sites": [["Tl", "4c", 0, 0.5, 0], ["In", "2a", 0, 0, 0], ["Ga", "2b", 0, 0, 0.5], ["Te", "8i", 0.1743, 0.1743, 0.2669]], "relaxed_in": "r²SCAN+rVV10", "starting_structure": "a calculated one from the Open Quantum Materials Database"}, "ground_state": {"method": "r²SCAN+rVV10", "program": "dft", "energy_above_hull_meV_per_atom": 3, "magnetic_order": "none"}, "notes_on_the_results": {"notes": ["Without the coupling, neither edge is a threefold level that lies clear of the other bands, so no split-off energy is given.", "Spins at the valence edge: the band's two branches lie within 1 meV of each other. Near the zone-boundary point k = (1, 0, 0) they have no splitting that is linear in k, or one with a coefficient under 0.05 eV Å. The fit gives about 0.017, which is too small to be resolved here.", "Spins at the conduction edge: the band's two branches lie 1.7 meV apart. The edge is a valley away from the k-points at which time reversal makes them meet, so it has no linear coefficient."]}, "run_times": {"this_property": ["r²SCAN single point, 2 runs (8 atoms): 6 s (32 k-points) and 14 s (144 k-points) on 4 vCPUs (AMD EPYC).", "r²SCAN single point with band energies, 4 runs (8 atoms, 5×5×5 k-mesh): from 10 s (bands at 10 k-points) to 22 s (bands at 59 k-points) on 4 vCPUs (AMD EPYC), summing to 58 s.", "r²SCAN+SOC single point with band energies (8 atoms, 4×4×4 k-mesh, with a search for the band edges over many further k-points): 27 s on 16 vCPUs (AMD EPYC).", "Together these used 12 vCPU-minutes."]}}